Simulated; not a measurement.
{"formula": "Sc6Ni5Ga", "space_group": "Cmmm", "property": "electric field gradients and quadrupole couplings", "method": {"name": "r²SCAN", "program": "our DFT code", "known_error": "In our tests on 74 crystals, 83 quadrupole couplings of various elements lay typically 10% from the measured ones, and within 25% four times in five, though small ones can be far off."}, "notes": ["The gradients are for atoms at rest. Vzz is the tensor's principal value of largest size. A coupling is the size of eQVzz/h, for the isotope's tabulated quadrupole moment Q (Stone, IAEA, INDC(NDS)-0833, 2021). A site's number counts its element's sites in the structure's order."], "caution": "Some of these results are doubtful; see the notes after them.", "values": {"sites": {"Sc1": {"Vzz_1e21_V_per_m2": -0.42, "asymmetry": 0.65, "isotope": "45Sc", "quadrupole_coupling_size_MHz": 2.21, "highest_NQR_line_MHz": 0.453}, "Sc2": {"Vzz_1e21_V_per_m2": 0.28, "asymmetry": 0.51, "isotope": "45Sc", "quadrupole_coupling_size_MHz": 1.46, "highest_NQR_line_MHz": 0.305}, "Ni1": {"Vzz_1e21_V_per_m2": 1.24, "asymmetry": 0.15, "isotope": "61Ni", "quadrupole_coupling_size_MHz": 4.86, "highest_NQR_line_MHz": 2.44}, "Ni2": {"Vzz_1e21_V_per_m2": -0.75, "asymmetry": 0.01, "isotope": "61Ni", "quadrupole_coupling_size_MHz": 2.94, "highest_NQR_line_MHz": 1.47}, "Ni3": {"Vzz_1e21_V_per_m2": 0.71, "asymmetry": 0.77, "isotope": "61Ni", "quadrupole_coupling_size_MHz": 2.79, "highest_NQR_line_MHz": 1.53}, "Ga": {"Vzz_1e21_V_per_m2": -0.79, "asymmetry": 0.01, "Vzz_axis": "along b", "isotope": "69Ga", "quadrupole_coupling_size_MHz": 3.25, "highest_NQR_line_MHz": 1.62}}}, "structure": {"cell": {"a": 4.502, "b": 13.489, "c": 6.371}, "sites": [["Sc", "4k", 0, 0, 0.2401], ["Sc", "8n", 0, 0.3292, 0.2464], ["Ni", "2b", 0.5, 0, 0], ["Ni", "4i", 0, 0.1665, 0], ["Ni", "4j", 0, 0.1617, 0.5], ["Ga", "2c", 0.5, 0, 0.5]], "relaxed_in": "r²SCAN", "starting_structure": "a calculated one from the Alexandria database"}, "ground_state": {"method": "r²SCAN", "program": "our DFT code", "energy_above_hull_meV_per_atom": 24, "magnetic_order": "none"}, "notes_on_the_results": {"notes": ["At Ga, a coarser mesh of k-points changes the gradient by 7%.", "By Löwdin's projections, Ga's p orbital along the axis of Vzz holds 1.01 electrons, and the two across it 0.99 each on average. These counts move charge from anions to cations, so they compare only between sites with like neighbours, and to about 0.03 electron. In our tests an imbalance of under 0.2 electron followed the gradient poorly.", "The gradient at Ni1, Ni2 and Ni3 is less sure than the known error says. In our repeats of gradients over 0.3 × 10²¹ V/m² that passed our other checks, our DFT code's and VASP's sizes differed by over a quarter at 17 of 48 sites of Ni and 12 of 44 of Ir, against 4% of all others.", "At Sc1, Sc2, Ni1, Ni2 and Ni3, a coarser mesh of k-points may change the gradient by up to a quarter, or by 0.04 × 10²¹ V/m² where it is small."]}, "run_times": {"this_property": ["Our DFT code, r²SCAN single point with electric field gradients, 2 runs (12 atoms): 16 s (480 k-points) and 44 s (960 k-points) on 16 vCPUs.", "Our DFT code, r²SCAN single point (12 atoms, 480 k-points): 35 s on 16 vCPUs (Intel Xeon).", "Together these used 25 vCPU-minutes."]}}